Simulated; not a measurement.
{"material": "amorphous SiO₂/largely crystalline HfO₂ with an oxide layer of 75% Ti and 25% Pr", "family": "dipole layers between amorphous silica and largely crystalline hafnia", "design": {"dopant": "Ti", "codopant": "Pr", "share": 25}, "added_cations_1e14_per_cm2": {"Pr": 1.81, "Ti": 5.44}, "method": "Learned potentials made this structure. NEP89 quenched the two films, and PET-MAD relaxed them, and then, with every mass set to 25 u, melted the middle of the stack at 5000 K, held it at 3200 K for 4.5 ps, cooled it to 1400 K in 9 ps and then to 100 K, and relaxed it. r²SCAN in our DFT code at 500 eV (PAW, Γ point, dipole correction) then relaxed it for up to 12 steps, towards 0.12 eV/Å. Atoms tagged 0 stayed where the potentials put them, and those tagged 2 moved as one body. The undoped stacks' and crystalline oxides' values were calculated beforehand in our DFT code, with the same PAW files. A threshold shift is the vacuum step of a blank, which is the same stack with a layer of HfO₂, less this stack's. The learned potential is poor for open 4f shells, so it melted La in place of Pr, and only the DFT relaxation tells the two apart. There Pr is trivalent, with its 4f electrons held in the core, so their levels are left out of the gap.", "check_against_measurements": "This method missed its check: for six elements, differences between mean shifts were 0.32 V off, where 0.25 was allowed and predicting no change gives 0.44. That supports a large change's direction, and not its size. The other quantities are unchecked. No measured shift was compared for Pr. Measured with Ti alone, in other stacks: about +0.25 V for 1 nm of its oxide (Maeng et al., Applied Physics Letters 96, 082905, 2010).", "limits": "There is no silicon channel, gate metal or fixed charge, and the layer was put at the interface by hand. The potentials have no explicit long-range electrostatics. PET-MAD's energies favour large dipoles more than r²SCAN's do, so it probably exaggerates differences between layers. The slab's free faces can set its gap. The melt's height is fixed by an assumed volume for each oxide, which the added thickness mostly repeats.", "note": "This is one small glass. Its step scatters from glass to glass by 0.6 to 1.2 V, depending on the layer, so only the mean of many is a prediction. A state's shares are as our DFT code divides it among the atoms, and another division would give other shares.", "caution": "Some of these results are doubtful; see the notes after them.", "zero_of_the_shifts": "The blank only adds HfO₂ to HfO₂, which should shift nothing, yet its vacuum step lies 0.26 ± 0.05 V from that of the stack with no layer, for an unknown cause. So the zero of these shifts is unsure by about that much, and those from the blank were mostly more negative than the measured ones. This layer's mean shift is negative from the blank and positive from the stack with no layer, so the calculation doesn't show which way it moves a threshold.", "threshold_shift_of_all_cells_V": {"mean": -0.144, "standard_error": 0.068, "cells": 127, "mean_from_the_stack_with_no_layer": 0.122}, "r2SCAN": {"vacuum_step_hafnia_less_silica_eV": -1.648, "slab_gap_eV": 1.976, "highest_filled_state_shares": {"O": 0.92, "Si": 0.07, "Hf": 0.0, "Ti": 0.0, "Pr": 0.0}, "lowest_empty_state_shares": {"O": 0.21, "Si": 0.01, "Hf": 0.02, "Ti": 0.76, "Pr": 0.0}, "threshold_shift_V": 0.063, "largest_force_left_eV_per_angstrom": 0.112, "dopants": {"Pr": {"effective_coordination_number": 5.46, "oxygen_bond_angstrom": 2.401, "share_of_its_oxygens_on_Si": 0.25, "share_of_its_oxygens_on_Hf": 0.75}, "Ti": {"effective_coordination_number": 4.39, "oxygen_bond_angstrom": 1.872, "share_of_its_oxygens_on_Si": 0.35, "share_of_its_oxygens_on_Hf": 0.65}}, "Si_O_Si_bridges": 43, "oxygens_on_one_Si": 10, "O_O_bonds": 0}, "structure_from_the_learned_potentials": {"cell_angstrom": [10.5, 10.5, 29.0], "elements": "O O Si O O O O Si O O O Si O O O Si O Si Si O O O O O O O Si O Si Si O O O Si O O Si O Si O Si O O O O Si O O Si O Si O O O O Si O O Si O O Si Si O O Si Si O Si Si O O O Hf O Hf O Hf Hf Hf Hf Hf O O O O O Hf O O O O O O O Hf O Hf O Hf O Hf O O Hf O Hf O Hf O O O Hf O O O O Hf O O O O O Hf O Hf Hf O O O Hf O Hf O O O O Hf O Hf O O O O Ti O Pr O Ti O Ti O O O O Ti O Ti O Ti O O O O Pr O O", "tags": "01110110011110011111010011011001010100000110011000001100011110110000110111122212122222121112121122212221112212111122212212121121121111112222212111111111111111111111111", "positions_angstrom": [[8.967, 6.445, 8.205], [7.833, 2.441, 11.644], [1.628, 4.334, 11.913], [5.015, 7.026, 9.523], [9.405, 0.626, 8.091], [9.755, 6.921, 12.29], [9.232, 5.041, 10.32], [9.169, 3.607, 6.336], [5.308, 5.463, 5.377], [2.3, 4.354, 18.039], [7.939, 0.146, 13.076], [9.959, 7.178, 13.912], [7.257, 7.355, 16.609], [7.286, 8.563, 7.968], [1.901, 3.538, 7.618], [8.677, 1.122, 11.994], [8.762, 0.294, 10.604], [2.066, 4.394, 8.987], [9.821, 10.334, 9.491], [2.835, 9.253, 9.549], [4.008, 9.13, 7.457], [3.616, 4.776, 9.179], [6.119, 5.39, 7.81], [0.86, 5.498, 8.878], [1.911, 8.531, 11.935], [5.736, 4.005, 10.711], [3.455, 10.267, 8.453], [5.736, 7.117, 11.949], [2.09, 9.754, 10.88], [6.698, 5.622, 6.258], [3.082, 10.198, 5.296], [0.753, 10.48, 10.303], [2.336, 0.606, 7.629], [6.272, 2.924, 11.656], [7.866, 4.524, 5.911], [2.064, 3.221, 12.995], [9.377, 0.523, 6.464], [7.292, 7.122, 5.902], [1.704, 3.716, 6.015], [3.676, 7.601, 5.162], [1.979, 0.696, 6.034], [10.106, 1.603, 12.605], [9.355, 8.573, 14.488], [3.804, 6.419, 7.342], [4.608, 0.813, 8.976], [2.296, 7.253, 12.89], [3.261, 0.296, 11.427], [8.884, 2.026, 6.012], [8.414, 7.812, 8.879], [9.402, 3.874, 7.921], [4.685, 5.792, 8.533], [0.396, 0.261, 5.886], [1.734, 3.698, 10.433], [2.254, 5.832, 12.068], [2.661, 4.949, 5.452], [9.754, 5.168, 8.826], [0.123, 4.007, 5.653], [0.043, 4.432, 12.413], [5.396, 7.242, 13.49], [1.143, 7.182, 14.089], [7.548, 7.623, 10.241], [7.172, 8.71, 6.334], [9.311, 5.407, 11.862], [5.524, 9.424, 10.649], [8.358, 9.813, 5.965], [4.127, 9.036, 5.841], [3.829, 6.07, 5.759], [2.122, 2.226, 5.458], [5.958, 7.832, 10.536], [4.764, 0.368, 10.632], [5.762, 9.239, 5.668], [9.698, 8.753, 9.146], [0.176, 4.344, 20.183], [9.478, 4.66, 16.166], [2.314, 9.565, 18.136], [3.8, 9.4, 22.303], [0.299, 5.519, 23.783], [2.047, 1.564, 23.407], [5.797, 5.765, 16.433], [7.296, 4.156, 22.313], [5.44, 0.382, 19.767], [2.049, 6.816, 23.411], [9.039, 5.566, 21.832], [7.301, 7.964, 23.838], [9.036, 0.316, 21.82], [0.298, 7.962, 23.834], [3.863, 9.589, 20.181], [0.298, 4.153, 22.309], [7.222, 9.924, 20.161], [8.669, 9.028, 18.305], [5.683, 1.692, 18.312], [5.551, 8.286, 22.023], [0.905, 4.143, 15.291], [2.047, 5.565, 21.828], [0.27, 6.826, 19.563], [3.748, 8.239, 18.614], [7.296, 2.711, 23.836], [7.298, 9.402, 22.304], [9.045, 3.04, 22.02], [8.97, 5.9, 19.814], [9.047, 8.286, 22.02], [0.297, 9.401, 22.305], [7.293, 0.269, 23.778], [5.402, 4.495, 18.025], [5.495, 0.653, 16.496], [0.362, 9.638, 20.151], [9.044, 1.565, 23.406], [5.546, 3.039, 22.022], [1.992, 0.489, 19.597], [5.55, 5.568, 21.83], [2.314, 1.685, 17.785], [3.714, 1.618, 19.867], [2.018, 5.673, 19.654], [5.994, 5.935, 14.292], [3.8, 0.266, 23.777], [2.05, 3.036, 22.017], [0.298, 2.709, 23.829], [9.148, 0.13, 19.586], [5.545, 0.316, 21.818], [3.799, 7.961, 23.834], [7.273, 4.576, 20.269], [2.048, 8.286, 22.019], [0.198, 6.214, 16.674], [5.55, 6.815, 23.416], [3.913, 5.6, 15.811], [2.057, 5.41, 16.366], [5.546, 1.562, 23.407], [5.422, 9.586, 17.999], [3.692, 6.858, 20.064], [0.29, 0.268, 23.776], [3.981, 2.975, 18.289], [5.431, 1.459, 11.603], [5.549, 5.613, 19.723], [7.3, 7.035, 19.521], [3.858, 4.318, 20.117], [8.335, 1.938, 19.227], [7.295, 5.519, 23.794], [9.047, 6.816, 23.416], [3.795, 2.708, 23.836], [3.798, 4.153, 22.31], [2.045, 0.314, 21.824], [4.393, 0.129, 15.006], [3.798, 5.518, 23.785], [2.372, 6.929, 17.871], [7.317, 4.383, 14.037], [3.758, 7.427, 13.582], [3.848, 1.969, 13.972], [9.026, 3.328, 14.464], [0.809, 1.511, 16.772], [7.334, 4.507, 15.938], [7.027, 8.254, 18.094], [7.273, 0.069, 15.835], [1.076, 1.474, 14.953], [7.89, 5.039, 12.476], [8.966, 4.758, 18.209], [7.711, 9.501, 14.436], [6.227, 8.507, 14.089], [9.708, 3.042, 19.042], [0.321, 1.684, 19.701], [0.229, 2.781, 13.875], [10.396, 0.208, 17.542], [4.484, 2.462, 16.231], [10.16, 2.881, 17.212], [6.054, 3.2, 13.364], [0.328, 8.332, 17.631], [9.167, 5.962, 14.603], [5.292, 7.021, 18.057]]}, "structure_after_r2SCAN": {"cell_angstrom": [10.5, 10.5, 29.0], "elements": "O O Si O O O O Si O O O Si O O O Si O Si Si O O O O O O O Si O Si Si O O O Si O O Si O Si O Si O O O O Si O O Si O Si O O O O Si O O Si O O Si Si O O Si Si O Si Si O O O Hf O Hf O Hf Hf Hf Hf Hf O O O O O Hf O O O O O O O Hf O Hf O Hf O Hf O O Hf O Hf O Hf O O O Hf O O O O Hf O O O O O Hf O Hf Hf O O O Hf O Hf O O O O Hf O Hf O O O O Ti O Pr O Ti O Ti O O O O Ti O Ti O Ti O O O O Pr O O", "tags": "01110110011110011111010011011001010100000110011000001100011110110000110111122212122222121112121122212221112212111122212212121121121111112222212111111111111111111111111", "positions_angstrom": [[8.967, 6.445, 8.205], [7.76, 2.458, 11.604], [1.556, 4.344, 11.924], [5.008, 7.039, 9.509], [9.405, 0.626, 8.091], [9.64, 6.941, 12.278], [9.21, 5.043, 10.315], [9.169, 3.607, 6.336], [5.308, 5.463, 5.377], [2.134, 4.393, 18.032], [7.817, 0.193, 13.047], [9.836, 7.221, 13.896], [7.075, 7.352, 16.623], [7.286, 8.563, 7.968], [1.901, 3.538, 7.618], [8.606, 1.147, 11.983], [8.739, 0.301, 10.609], [2.061, 4.393, 8.991], [9.8, 10.348, 9.493], [2.818, 9.264, 9.549], [4.008, 9.13, 7.457], [3.604, 4.784, 9.178], [6.119, 5.39, 7.81], [0.86, 5.498, 8.878], [1.824, 8.551, 11.914], [5.653, 4.028, 10.721], [3.455, 10.267, 8.453], [5.701, 7.138, 11.95], [2.053, 9.769, 10.867], [6.698, 5.622, 6.258], [3.082, 10.198, 5.296], [0.734, 10.52, 10.292], [2.336, 0.606, 7.629], [6.205, 2.943, 11.643], [7.866, 4.524, 5.911], [1.984, 3.243, 13.032], [9.377, 0.523, 6.464], [7.292, 7.122, 5.902], [1.704, 3.716, 6.015], [3.676, 7.601, 5.162], [1.979, 0.696, 6.034], [10.013, 1.635, 12.63], [9.217, 8.621, 14.45], [3.804, 6.419, 7.342], [4.608, 0.813, 8.976], [2.188, 7.278, 12.876], [3.236, 0.293, 11.429], [8.884, 2.026, 6.012], [8.414, 7.812, 8.879], [9.402, 3.874, 7.921], [4.685, 5.792, 8.533], [0.396, 0.261, 5.886], [1.705, 3.708, 10.446], [2.164, 5.848, 12.071], [2.661, 4.949, 5.452], [9.754, 5.168, 8.826], [0.123, 4.007, 5.653], [-0.032, 4.452, 12.423], [5.294, 7.264, 13.473], [1.021, 7.219, 14.063], [7.536, 7.625, 10.239], [7.172, 8.71, 6.334], [9.232, 5.418, 11.856], [5.515, 9.432, 10.656], [8.358, 9.813, 5.965], [4.127, 9.036, 5.841], [3.829, 6.07, 5.759], [2.122, 2.226, 5.458], [5.944, 7.836, 10.531], [4.743, 0.366, 10.628], [5.762, 9.239, 5.668], [9.686, 8.761, 9.167], [-0.021, 4.359, 20.2], [9.33, 4.725, 16.179], [2.147, 9.594, 18.185], [3.6, 9.43, 22.328], [0.099, 5.549, 23.808], [1.847, 1.594, 23.431], [5.63, 5.788, 16.439], [7.096, 4.186, 22.338], [5.255, 0.41, 19.78], [1.849, 6.846, 23.436], [8.838, 5.596, 21.856], [7.1, 7.994, 23.862], [8.836, 0.346, 21.844], [0.098, 7.992, 23.858], [3.69, 9.61, 20.209], [0.098, 4.183, 22.333], [7.036, 9.97, 20.189], [8.481, 9.05, 18.331], [5.479, 1.709, 18.312], [5.351, 8.316, 22.047], [0.756, 4.219, 15.298], [1.847, 5.595, 21.852], [0.078, 6.839, 19.602], [3.58, 8.253, 18.654], [7.096, 2.741, 23.86], [7.098, 9.432, 22.328], [8.845, 3.07, 22.044], [8.783, 5.912, 19.839], [8.847, 8.316, 22.044], [0.097, 9.431, 22.329], [7.093, 0.299, 23.802], [5.224, 4.516, 18.024], [5.327, 0.666, 16.477], [0.173, 9.662, 20.159], [8.844, 1.596, 23.43], [5.346, 3.07, 22.046], [1.822, 0.524, 19.628], [5.35, 5.598, 21.854], [2.154, 1.7, 17.804], [3.537, 1.651, 19.891], [1.848, 5.687, 19.668], [5.849, 5.944, 14.286], [3.6, 0.296, 23.801], [1.85, 3.067, 22.041], [0.098, 2.739, 23.853], [8.961, 0.161, 19.598], [5.345, 0.347, 21.842], [3.599, 7.991, 23.858], [7.081, 4.59, 20.283], [1.848, 8.316, 22.044], [0.031, 6.289, 16.696], [5.35, 6.845, 23.44], [3.741, 5.762, 15.842], [1.887, 5.49, 16.381], [5.346, 1.592, 23.431], [5.254, 9.606, 18.006], [3.506, 6.883, 20.105], [0.09, 0.299, 23.801], [3.807, 2.986, 18.278], [5.368, 1.472, 11.616], [5.366, 5.62, 19.735], [7.123, 7.053, 19.547], [3.672, 4.338, 20.125], [8.16, 1.957, 19.198], [7.095, 5.549, 23.818], [8.847, 6.847, 23.44], [3.595, 2.739, 23.86], [3.598, 4.183, 22.335], [1.845, 0.344, 21.848], [4.228, 0.106, 15.021], [3.598, 5.549, 23.81], [2.187, 6.963, 17.929], [7.21, 4.422, 14.038], [3.658, 7.464, 13.542], [3.829, 1.968, 13.863], [8.908, 3.377, 14.471], [0.646, 1.532, 16.791], [7.194, 4.544, 15.936], [6.849, 8.263, 18.103], [7.114, 0.108, 15.812], [0.92, 1.532, 14.982], [7.81, 5.033, 12.464], [8.806, 4.793, 18.214], [7.577, 9.551, 14.408], [6.108, 8.526, 14.102], [9.535, 3.071, 19.026], [0.147, 1.71, 19.695], [0.12, 2.836, 13.899], [10.21, 0.227, 17.548], [4.335, 2.49, 16.176], [10.013, 2.924, 17.208], [5.97, 3.2, 13.354], [0.173, 8.373, 17.752], [9.036, 6.016, 14.602], [5.119, 7.03, 18.092]]}, "notes_on_the_results": {"known_limit": "Where our DFT code holds a lanthanide's 4f shell in the core, it uses pslibrary's PAW files with an added f projector. That projector was set by agreement with VASP, so a repeat in VASP isn't wholly independent. "}, "run_times": ["melt and quench of 2 cells with the learned potential PET-MAD, 64 runs (167 atoms): 2,218 to 6,392 s each on 4 vCPUs (AMD EPYC, Intel Xeon).", "r²SCAN relaxation in our DFT code, 128 runs (167 atoms): 130 to 1,013 s each on 16 vCPUs (AMD EPYC, Intel Xeon).", "HSE06 single point in our DFT code, 4 runs (167 atoms): 500 to 757 s each on 16 vCPUs (AMD EPYC)."]}